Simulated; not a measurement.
{"formula": "MgAl2", "space_group": "I4_1/amd", "property": "surface energy and work function", "of": {"face": "(1 0 3)", "termination": "MgAl2, with MgAl2 at 0.93 Å beneath it as cut", "pattern": "1 of 2 that end so"}, "method": {"name": "r²SCAN on a slab", "program": "dft", "known_error": "In our r²SCAN tests, work functions were 0.2 eV too low on average and up to 0.7 (37 faces of 16 crystals), and five elements' mean surface energies within 21% of measurement; compounds' are untested."}, "notes": ["The surface stress is rough: in our test on one face of a metal, it went from 0.8 to 1.9 N/m with the mesh and the thickness.", "The cut breaks 31.2 Mg–Al (2.90 to 2.99 Å), 19.1 Al–Al (2.90 to 2.99 Å) and 1.7 Mg–Mg (2.99 Å) bonds per nm², for the two new faces together.", "The slab is bare and stoichiometric. A learned potential (PET-OMat) chose its cut and starting positions, from which r²SCAN relaxed it. A reconstruction may have been missed, and no other thickness was tried.", "The remaining notes are on the crystal's structure and ground state.", "A real form can lie above another if it is made at high pressure or temperature. DFT can also misrank two forms, as r²SCAN puts rutile above anatase, and hcp Co above bcc."], "caution": "The crystal's structure or ground state is in some doubt; see the notes after the results.", "values": {"surface_energy_J_per_m2": 0.97, "work_function_eV": 3.88, "tensile_surface_stress_averaged_over_directions_N_per_m": 1.2, "outer_atoms_move_out_from_slab_middle_A": {"Al": -0.16, "Mg": -0.06}}, "structure": {"origin_choice": 2, "cell": {"a": 4.142, "c": 24.957}, "sites": [["Mg", "8e", 0, 0.25, 0.2932], ["Al", "8e", 0, 0.25, 0.1255], ["Al", "8e", 0, 0.25, 0.7931]], "relaxed_in": "r²SCAN", "starting_structure": "a calculated one from the Materials Project", "slab": {"atoms": 36, "thickness_A": 11.1, "surface_cell": {"a": 4.14, "b": 14.09, "gamma": 98.5}}}, "ground_state": {"method": "r²SCAN", "program": "dft", "energy_above_hull_meV_per_atom": 35, "magnetic_order": "none"}, "notes_on_the_results": {"notes": ["Another cut of this face gives 1.01 J/m².", "The remaining notes are on the crystal's structure and ground state.", "The crystal lies 35 meV per atom above another structure of this formula, one from the Materials Project in space group P6_3/mmc."]}, "run_times": {"this_property": ["The learned potential PET-OMat, first guess at the structure, which DFT may not use (12 atoms): 11 s on 4 vCPUs (AMD EPYC).", "The learned potential PET-OMat, screening and relaxations of candidate slabs, 3 runs (at most 112 atoms): from 61 s (1 face) to 3.5 min (14 faces) on 16 vCPUs, summing to 6.0 min.", "r²SCAN relaxation in a fixed cell, 5 runs (cell with vacuum): from 11 s (12 atoms, 81 k-points, 4 steps) to 40 s (36 atoms, 27 k-points, 4 steps) on 16 vCPUs (AMD EPYC), summing to 2.1 min.", "r²SCAN single point (12 atoms, 196 k-points, cell with vacuum): 29 s on 4 vCPUs (AMD EPYC).", "r²SCAN single point, 7 runs: from 22 s (12 atoms, 1,176 k-points) to 73 s (36 atoms, 56 k-points, cell with vacuum) on 16 vCPUs (AMD EPYC), summing to 4.8 min.", "Together these used 3.5 vCPU-hours.", "These runs were for 5 cuts of its faces together."]}}